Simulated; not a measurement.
{"formula": "CaNi2Al5", "space_group": "Immm", "property": "orbital make-up of the electronic states", "method": {"name": "r²SCAN, with Löwdin's projections of the states", "program": "our DFT code", "known_error": "In our tests on 61 crystals, our DFT code and VASP agreed within 0.05 eV on a centre and 1 point on a share nine times in ten, but another choice of orbitals often changes a share by 10 to 60% of itself, and typically moves a centre by 0.1 eV, or by 0.3 for an early metal's d and 0.7 for a metal's p."}, "notes": ["Our DFT code projects the states on free atoms' orbitals, made orthogonal by Löwdin's method, and our own script averages over energy, so counts and shares are approximate.", "A shell's centre is the mean energy of the middle 80% of its filled states, over all its element's atoms, and its marks are the means around their 10% and 90% points. Its count includes its share of the bonds, so a formally empty shell has one too.", "Energies are from the Fermi level, and states are counted down to −12 eV, or −17 for Al 3p. A shell may have gaps between its marks, so its centre is a mean and needn't be a level. Weight in a distant band can pull a mark far out, and the centre too.", "Densities of states are of both spins, and are converged to about 5%, except beside narrow peaks and in dips. Those at the Fermi level are averaged over about 0.1 eV, so beside a steep edge they take in its tail.", "The rest of the states lies in shells that aren't named, such as most elements' outer s, or in no orbital, as between the atoms. Most metals' empty p shells aren't projected on, so their neighbours' counts and shares take in part of that weight.", "The empty d shell of Ca is projected on for the shares, and not for the counts.", "The d shell of Ca is wide enough to take in part of the neighbours' states, so its weight at the Fermi level can be too high."], "structure": {"cell": {"a": 3.928, "b": 7.077, "c": 9.575}, "sites": [["Ca", "2a", 0, 0, 0], ["Ni", "4j", 0.5, 0, 0.2625], ["Al", "2d", 0.5, 0, 0.5], ["Al", "8l", 0, 0.1894, 0.3391]], "relaxed_in": "r²SCAN", "starting_structure": "a calculated one, made by putting other elements into a structure from the Materials Project or the Crystallography Open Database and relaxing it with the learned potential PET-OMat"}, "values": {"filled_shells": {"Ni 3d": {"electrons_per_atom": 9.0, "centre_eV": -2.29, "lower_mark_eV": -3.4, "upper_mark_eV": -1.1}, "Al 3p": {"electrons_per_atom": 2.4, "centre_eV": -3.37, "lower_mark_eV": -7.4, "upper_mark_eV": -0.6}}, "states_at_the_fermi_level_per_eV_per_atom": 0.33, "mean_states_per_eV_per_atom_in_ranges_from_the_fermi_level": {"−1.5 to 0 eV": 0.58, "−0.3 to 0 eV": 0.41, "0 to 0.3 eV": 0.27, "0 to 1.5 eV": 0.26}, "shares_at_the_fermi_level_percent": {"Al 3p": 51, "Ni 3d": 24, "Ca 3d": 10, "the rest": 16}, "states_at_the_fermi_level_per_eV_per_atom_of_its_element": {"Ca 3d": 0.26, "Ni 3d": 0.32, "Al 3p": 0.27}}, "ground_state": {"method": "r²SCAN", "program": "our DFT code", "energy_above_hull_meV_per_atom": 24, "magnetic_order": "none"}, "notes_on_the_results": {"notes": ["Within 1.5 eV of the Fermi level the density of states, per eV and atom and averaged over about 0.1 eV, is highest (0.80) at −1.25 eV. Within 1.5 eV of the Fermi level it is lowest (0.22) at the upper end of that range."]}, "run_times": {"this_property": ["Our DFT code, r²SCAN single point with density of states, 2 runs (8 atoms, 10×10×10 k-mesh, 19×19×19 k-mesh for the density of states): 26 to 31 s each on 16 vCPUs (AMD EPYC).", "Of these, the runs added for the analysis of the shells (methods run: r²SCAN) used 6.9 vCPU-minutes.", "Of these, the runs added for the analysis of the Fermi level (methods run: r²SCAN) used 8.3 vCPU-minutes.", "A calculation may also rest on runs that weren't added for it."]}}